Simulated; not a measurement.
{"material": "amorphous Ge₂₀Se₄₈S₃₂", "family": "selector and phase-change alloys", "design": {"base": "Se", "second": "S", "second_percent": 32, "third": "Ge", "third_percent": 20, "fourth": null, "fourth_percent": 0}, "nominal_atomic_percent": {"Ge": 20.0, "S": 32.0, "Se": 48.0}, "method": "One cell of this glass, which learned potentials quenched from the melt and DFT then relaxed. One cell's values scatter about the glass's. The melts were cooled under a load, which was chosen to bring six trial glasses near their measured densities. So fast a quench leaves more disorder than a real glass has, and the composition may really crystallise or unmix. VASP then calculated the cells in r²SCAN+rVV10 at one k-point, without spin. A cell counts as relaxed if no force is over 0.15 eV/Å. A learned potential proposes how the ions follow a strain or a field, and directions in which it slides are pinned. That can leave one cell's modulus a fifth too high. The moduli are Voigt's averages, an upper bound. Neighbours are counted within 0.4 Å of the sum of their covalent radii but not across four-membered rings, and their means are over the atoms. The mean bond length averages each kind of bond's median. The formation energy is from the elements' crystals and molecules, whose runs had their own cutoff and k-meshes, with no correction. The electrons' responses are plain r²SCAN's. The spectrum is of independent electrons on a finer mesh, with the empty bands raised by HSE06's shift. Tauc's line is fitted where α is 100,000 to 400,000 per cm. The index is at 1550 nm, from that spectrum alone. The index leaves out the defects' absorption, below the Tauc gap or under 0.25 eV in r²SCAN. A nearly gapless cell's index can be a fifth from the others'.", "check_against_measurements": {"summary": "Against measurements on chalcogenide films and glasses, this method's mean error, and its root-mean-square error in a change, were: density 3% low and 4% (32 cases, and 1 with no value); Young's modulus 14% low and 20% (32 cases); index 7% high and 11% (18 cases); dielectric constant κ 4% high and 24% (8 cases, and 2 with no value); Tauc gap 22% low and 29% (27 cases). Over amorphous materials of all sorts, they were 1% high and 2% for 50 bond lengths, and 1% high and 13% for 53 coordination numbers. Between like materials the Tauc gap did no better than predicting no change. There were too few cases to judge dielectric constant κ. No formation energy or thermal conductivity was compared.", "properties": {"density": {"bar": "met", "least_change_taken_as_resolved": "10%"}, "Young's modulus": {"bar": "missed, with an error in a change of 20%, against a bar of 13% and 44% for predicting no change", "least_change_taken_as_resolved": "22%"}, "refractive index": {"bar": "missed, with an error in a change of 11%, against a bar of 3.5% and 22% for predicting no change", "least_change_taken_as_resolved": "13%"}, "mean bond length": {"bar": "missed, with an error in a change of 2.7% among films, against a bar of 2% and 22% for predicting no change", "least_change_taken_as_resolved": "4%"}, "mean coordination number": {"bar": "missed, with an error in a change of 13% (15% among films), against a bar of 10% and 69% for predicting no change", "least_change_taken_as_resolved": "17%"}}, "failed": {"Tauc gap, between like materials": "an error in a change of 29%, against a bar of 9% and 24% for predicting no change"}}, "atoms_in_the_cell": {"Ge": 20, "S": 32, "Se": 48}, "density_g_per_cm3": 3.489, "youngs_modulus_gpa": 11.631, "mean_coordination": 2.4, "mean_bond_length_angstrom": 2.295, "formation_energy_ev_per_atom": -0.109, "bulk_modulus_gpa": 8.848, "shear_modulus_gpa": 4.54, "failures": [], "structure_from_the_learned_potential": {"cubic_cell_side_angstrom": 14.4, "positions_angstrom": {"Ge": [[6.994, 14.028, 10.535], [5.901, 13.35, 14.074], [2.921, 2.004, 8.715], [10.547, 7.471, 6.424], [13.989, 1.956, 9.412], [12.286, 8.528, 11.884], [3.196, 10.303, 6.127], [4.787, 1.777, 4.357], [14.159, 12.464, 13.188], [9.371, 10.269, 4.739], [1.499, 4.802, 10.116], [12.483, 13.308, 9.568], [9.208, 13.746, 8.529], [10.395, 13.123, 4.14], [9.407, 7.887, 1.943], [4.261, 13.235, 2.736], [2.024, 7.706, 4.117], [10.517, 6.532, 9.977], [1.491, 13.681, 10.269], [3.348, 7.526, 9.365]], "S": [[9.133, 9.195, 6.683], [3.427, 8.114, 5.812], [13.821, 4.167, 13.48], [11.253, 7.168, 2.96], [0.297, 0.816, 1.221], [7.135, 12.907, 8.586], [7.297, 3.807, 4.004], [10.531, 3.746, 0.157], [2.415, 5.783, 8.31], [10.218, 5.831, 7.902], [5.274, 3.884, 3.802], [7.421, 3.0, 9.585], [3.824, 13.178, 0.535], [10.493, 13.965, 2.057], [2.902, 3.174, 10.629], [3.221, 6.543, 2.625], [9.144, 8.124, 10.776], [12.632, 7.215, 10.134], [5.4, 8.209, 8.746], [8.145, 9.234, 3.184], [6.017, 1.692, 10.2], [14.284, 9.461, 12.167], [4.837, 11.143, 3.258], [3.427, 14.292, 9.321], [0.412, 0.96, 11.22], [0.046, 13.202, 0.941], [1.89, 9.22, 9.142], [12.004, 1.06, 9.09], [2.619, 1.667, 3.9], [13.984, 10.356, 13.99], [2.77, 4.115, 0.116], [4.455, 3.004, 7.461]], "Se": [[7.986, 4.277, 11.384], [9.193, 0.957, 6.714], [1.93, 12.373, 12.162], [6.107, 0.233, 3.178], [10.249, 5.999, 4.546], [12.538, 3.291, 3.034], [1.076, 10.906, 5.193], [10.743, 12.08, 0.913], [12.135, 12.832, 11.933], [7.828, 6.184, 1.293], [2.375, 13.866, 4.08], [8.319, 12.362, 5.021], [5.169, 8.813, 0.616], [4.752, 1.904, 12.987], [13.607, 1.234, 3.16], [11.153, 0.517, 5.549], [5.436, 1.244, 6.555], [0.392, 6.094, 4.738], [6.775, 6.343, 6.25], [0.123, 12.55, 8.684], [6.378, 6.249, 8.613], [6.708, 7.357, 14.009], [3.243, 10.814, 8.46], [3.098, 7.698, 0.754], [3.693, 6.944, 11.633], [11.606, 7.26, 13.758], [9.01, 12.242, 13.781], [14.132, 6.919, 6.825], [12.269, 2.638, 13.768], [1.27, 9.752, 3.156], [11.561, 11.034, 4.198], [13.606, 4.213, 9.883], [0.922, 1.919, 7.469], [7.22, 11.828, 0.893], [6.755, 1.163, 13.982], [5.172, 11.439, 5.416], [7.796, 4.224, 6.112], [9.281, 0.125, 10.798], [10.487, 9.868, 11.093], [1.44, 6.35, 11.883], [10.18, 9.044, 0.049], [5.727, 12.514, 11.841], [10.894, 12.109, 8.273], [10.29, 4.442, 11.167], [0.762, 4.397, 0.896], [10.345, 3.046, 2.268], [3.23, 1.921, 0.36], [12.609, 8.628, 6.423]]}}, "structure_relaxed_by_dft": {"cubic_cell_side_angstrom": 14.396, "positions_angstrom": {"Ge": [[7.008, 14.021, 10.534], [5.904, 13.258, 14.078], [2.927, 1.953, 8.663], [10.552, 7.502, 6.53], [13.997, 1.934, 9.381], [12.388, 8.498, 12.046], [3.127, 10.299, 6.148], [4.765, 1.796, 4.22], [14.183, 12.477, 13.191], [9.352, 10.261, 4.774], [1.533, 4.79, 10.022], [12.485, 13.295, 9.574], [9.225, 13.723, 8.516], [10.383, 13.106, 4.153], [9.38, 7.856, 2.022], [4.235, 13.155, 2.729], [1.925, 7.733, 4.078], [10.584, 6.558, 10.076], [1.505, 13.652, 10.248], [3.366, 7.533, 9.314]], "S": [[9.154, 9.259, 6.768], [3.364, 8.125, 5.752], [13.749, 4.137, 13.438], [11.24, 7.144, 3.049], [0.267, 0.939, 1.154], [7.136, 12.905, 8.573], [7.247, 3.832, 4.018], [10.515, 3.71, 0.156], [2.505, 5.748, 8.23], [10.227, 5.841, 8.003], [5.251, 3.855, 3.508], [7.459, 2.959, 9.473], [3.82, 13.009, 0.522], [10.481, 14.026, 2.09], [2.882, 3.121, 10.578], [3.02, 6.494, 2.559], [9.281, 8.205, 10.883], [12.727, 7.148, 10.3], [5.32, 8.409, 8.606], [8.083, 9.152, 3.297], [6.038, 1.69, 10.123], [0.024, 9.374, 12.375], [4.824, 11.083, 3.347], [3.459, 14.249, 9.303], [0.429, 0.942, 11.203], [0.14, 13.315, 0.922], [1.797, 9.154, 9.199], [11.993, 1.051, 9.079], [2.591, 1.662, 3.793], [14.033, 10.404, 14.105], [2.719, 3.991, 0.102], [4.435, 3.003, 7.402]], "Se": [[7.893, 4.389, 11.178], [9.243, 0.946, 6.709], [1.949, 12.347, 12.146], [6.084, 0.156, 3.153], [10.354, 5.978, 4.685], [12.521, 3.372, 3.074], [1.046, 10.944, 5.18], [10.781, 12.197, 0.876], [12.153, 12.823, 11.944], [7.796, 6.177, 1.328], [2.341, 13.862, 4.039], [8.325, 12.369, 5.104], [5.116, 8.808, 0.693], [4.72, 1.769, 12.901], [13.585, 1.295, 3.109], [11.208, 0.463, 5.578], [5.421, 1.281, 6.437], [0.259, 6.151, 4.721], [7.124, 6.58, 6.157], [0.118, 12.521, 8.675], [6.766, 6.76, 8.476], [6.724, 7.447, 14.064], [3.07, 10.803, 8.494], [3.047, 7.676, 0.703], [3.741, 6.935, 11.578], [11.653, 7.242, 13.913], [9.006, 12.233, 13.772], [14.127, 6.93, 6.858], [12.219, 2.58, 13.722], [1.173, 9.785, 3.129], [11.515, 10.984, 4.121], [13.629, 4.2, 9.806], [0.919, 1.816, 7.426], [7.234, 11.708, 0.875], [6.702, 1.107, 13.986], [5.136, 11.415, 5.509], [7.384, 4.205, 6.151], [9.294, 0.129, 10.798], [10.686, 9.92, 11.186], [1.473, 6.357, 11.782], [10.188, 9.028, 0.138], [5.802, 12.439, 11.829], [10.896, 12.066, 8.295], [10.219, 4.506, 11.285], [0.721, 4.331, 0.845], [10.34, 3.092, 2.302], [3.127, 1.757, 0.224], [12.603, 8.672, 6.584]]}}, "run_times": ["melt and quench on a learned NEP in LAMMPS, and an anneal on PET-MAD-S 1.6, 6 runs (100 atoms): 1,119 to 1,167 s each on 4 vCPUs (AMD EPYC).", "r²SCAN+rVV10 relaxation in VASP, 6 runs (100 atoms): 369 to 3,412 s each on 16 vCPUs (AMD EPYC, Intel Xeon).", "r²SCAN response to a field in VASP, with no result: 72 s on 16 vCPUs (Intel Xeon).", "r²SCAN+rVV10 elastic constants in VASP, 5 runs (100 atoms): 744 to 1,373 s each on 16 vCPUs (AMD EPYC).", "HSE06 levels in VASP, 3 runs (100 atoms): 134 to 218 s each on 16 vCPUs (AMD EPYC, Intel Xeon).", "r²SCAN optical spectrum in VASP, 3 runs (100 atoms): 627 to 694 s each on 16 vCPUs (AMD EPYC).", "r²SCAN response to a field in VASP, 2 runs (100 atoms): 1,980 to 3,710 s each on 16 vCPUs (AMD EPYC).", "r²SCAN+rVV10 force constants in VASP, 2 runs (100 atoms): 495 to 672 s each on 16 vCPUs (AMD EPYC, Intel Xeon)."]}